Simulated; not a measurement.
{"formula": "Cu15Ge4", "space_group": "I-43d", "property": "electric field gradients and quadrupole couplings", "method": {"name": "r²SCAN", "program": "dft", "known_error": "In our tests on 74 crystals, 83 quadrupole couplings of various elements lay typically 10% from the measured ones, and within 25% four times in five, though small ones can be far off."}, "notes": ["The gradients are for atoms at rest. Vzz is the tensor's principal value of largest size. A coupling is the size of eQVzz/h, for the isotope's tabulated quadrupole moment Q (Stone, IAEA, INDC(NDS)-0833, 2021). A site's number counts its element's sites in the structure's order."], "caution": "Some of these results are doubtful; see the notes after them.", "structure": {"cell": {"a": 9.778}, "sites": [["Cu", "12a", 0.375, 0, 0.25], ["Cu", "48e", 0.0377, 0.3926, 0.1659], ["Ge", "16c", 0.2048, 0.2048, 0.2048]], "relaxed_in": "r²SCAN", "starting_structure": "a guess, made by putting other elements into another crystal's structure, and relaxing or resizing it with learned potentials"}, "values": {"sites": {"Cu1": {"Vzz_1e21_V_per_m2": -1.43, "asymmetry": 0.0, "Vzz_axis": "along ⟨100⟩", "isotope": "63Cu", "quadrupole_coupling_size_MHz": 7.59, "highest_NQR_line_MHz": 3.8}, "Cu2": {"Vzz_1e21_V_per_m2": -1.79, "asymmetry": 0.49, "Vzz_axis": "along ⟨110⟩ (towards a neighbouring Cu)", "isotope": "63Cu", "quadrupole_coupling_size_MHz": 9.53, "highest_NQR_line_MHz": 4.95}, "Ge": {"Vzz_1e21_V_per_m2": -0.28, "asymmetry": 0.0, "isotope": "73Ge", "quadrupole_coupling_size_MHz": 1.31, "highest_NQR_line_MHz": 0.219}}}, "ground_state": {"method": "r²SCAN", "program": "dft", "energy_above_hull_meV_per_atom": 15, "magnetic_order": "none"}, "notes_on_the_results": {"notes": ["By Löwdin's projections, Cu1's d orbitals hold 9.77 electrons, and dxy + dx²−y² − (dxz + dyz)/2 − dz² is +0.02, with z along the axis of Vzz; Cu2's d orbitals hold 9.77 electrons, and dxy + dx²−y² − (dxz + dyz)/2 − dz² is +0.01, with z along the axis of Vzz. These counts move charge from anions to cations, so they compare only between sites with like neighbours, and to about 0.03 electron. A positive imbalance makes Vzz more positive, but uneven p orbitals, which aren't counted, often outweigh it.", "At Ge, a coarser mesh of k-points may change the gradient by up to a quarter, or by 0.04 × 10²¹ V/m² where it is small."]}, "run_times": {"this_property": ["r²SCAN single point with electric field gradients, 2 runs (38 atoms): 27 s (5×5×5 k-mesh) and 53 s (6×6×6 k-mesh) on 16 vCPUs (Intel Xeon).", "r²SCAN single point (38 atoms, 6×6×6 k-mesh): 95 s on 16 vCPUs (Intel Xeon).", "Together these used 47 vCPU-minutes."]}}